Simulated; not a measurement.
{"formula": "KNdSiS4", "space_group": "P2_1", "property": "piezoelectric response", "method": {"name": "r²SCAN+rVV10, from the Berry phases and stresses of strained cells, the Born charges and the vibrations at Γ, at 0 K, with the response to a field in r²SCAN", "program": "our DFT code", "known_error": "In our tests of r²SCAN on three crystals like wurtzite, d₃₃ was 2 to 20% from the measured one, and a soft crystal's coefficients, or those whose electrons' and atoms' parts largely cancel, can be much further off; none of those tests used our PAW files with 4f in the core."}, "notes": ["The coefficients are the independent ones of one domain, in Voigt's notation, with x along a and y in the plane of a and b. e is for a held strain, and d for a free crystal. Both change sign in the inverted crystal.", "The remaining notes are on the crystal's structure and ground state.", "Nd is calculated as trivalent, with its 4f electrons held in the core, so their moment and levels are left out. Its PAW file is pslibrary's, regenerated with an added f projector that was set by agreement with VASP.", "The gap in r²SCAN+rVV10 is usually too narrow, but the 4f levels that are left out, above all Pr's and Tb's, can really lie inside a wide gap, and make the real one narrower still."], "structure": {"cell": {"a": 6.491, "b": 6.612, "c": 8.554, "beta": 107.76}, "sites": [["K", "2a", 0.2244, 0, 0.433], ["Nd", "2a", 0.2708, 0.0147, 0.9488], ["Si", "2a", 0.2849, 0.487, 0.1857], ["S", "2a", 0.0904, 0.4865, 0.3411], ["S", "2a", 0.0971, 0.4497, 0.9353], ["S", "2a", 0.4817, 0.7502, 0.2187], ["S", "2a", 0.4829, 0.75, 0.7674]], "relaxed_in": "r²SCAN+rVV10", "starting_structure": "a calculated one from the Open Quantum Materials Database"}, "values": {"largest_longitudinal_e_C_per_m2": 0.64, "largest_longitudinal_d_pC_per_N": 11.2, "largest_shear_d_pC_per_N": 12.9, "size_of_hydrostatic_d_pC_per_N": 7.4, "largest_longitudinal_g_mV_m_per_N": 103, "largest_thickness_coupling_k2_percent": 6.3, "largest_shear_thickness_coupling_k2_percent": 2.7, "largest_clamped_film_e31f_C_per_m2": 0.27, "largest_harvesting_figure_GPa": 0.92, "e_C_per_m2": {"e14": -0.02, "e16": -0.05, "e21": 0.15, "e22": 0.64, "e23": -0.06, "e25": -0.02, "e34": -0.06, "e36": 0.04}, "d_pC_per_N": {"d14": -1.6, "d16": -3.4, "d21": 0.4, "d22": 11.2, "d23": -4.1, "d25": -1.5, "d34": -4.9, "d36": 2.4}, "elastic_constants_GPa": {"C11": 67.9, "C12": 15.6, "C13": 15.6, "C22": 60.8, "C23": 10.4, "C33": 43.1, "C44": 11.2, "C55": 15.7, "C66": 16.3, "C15": -11.1, "C25": 0.8, "C35": 0.3, "C46": -0.7}}, "ground_state": {"method": "r²SCAN+rVV10", "program": "our DFT code", "energy_above_hull_meV_per_atom": 0, "magnetic_order_without_4f_moments": "none"}, "notes_on_the_results": {"notes": ["The longitudinal e is largest in size along b, at +0.64 C/m². Of that, −0.10 comes from the electrons with the atoms held, and +0.74 from the atoms' shifts, to which the vibration at 83 cm⁻¹ (53% S, 29% Nd and 12% K, by kinetic energy) gives +0.52.", "A plate's most nearly longitudinal thickness vibration has a coupling k² of up to 6.3%, with the plate's normal along b. Along it, the static permittivity with the cell held is 11.4, and the stiffness against stretching is 61 GPa. A shear thickness vibration's k² is up to 2.7%, with the normal along (x, y, z) = (0.10, 0.70, 0.71). Its motion is along (x, y, z) = (0.05, −0.55, 0.83), with an e of 0.21 C/m² in size and a stiffness at zero field of 19.9 GPa. The static permittivity along that normal is 8.8.", "In a film that its substrate holds in the plane, the transverse coefficient e₃₁,f, which is the charge on its faces for a stretch in the plane, is up to 0.27 C/m² in size, with the film's normal along (x, y, z) = (−0.68, 0.52, 0.51). With that normal, e₃₁,f is +0.27 C/m² for a stretch along (x, y, z) = (0.52, 0.84, −0.17), against −0.02 for one across that. Of the +0.27, −0.05 comes from the electrons with the atoms held, and +0.32 from the atoms' shifts, to which the vibration at 165 cm⁻¹ (52% S and 37% Nd, by kinetic energy) gives +0.19. The harvesting figure e₃₁,f²/ε is up to 0.92 GPa, with the normal along (x, y, z) = (−0.34, 0.42, 0.84), where e₃₁,f is 0.25 C/m² in size and the film's relative permittivity is 7.7.", "In size, the largest longitudinal d is 11.2 pC/N, along b. The largest voltage coefficient g of a plate with electrodes on its faces, which is d over the free crystal's permittivity, both along its normal, is 103 mV m/N, along b. The largest shear coefficient of any cut is 12.9 pC/N in size, with the field along (x, y, z) = (0.10, 0.84, 0.53), and the shear in a plane that contains the field. The hydrostatic coefficient, which is the polarisation that an equal pressure on all sides gives, is 7.4 pC/N in size. For a field along the polar axis, in whichever sense gives the larger result, the least of the three principal strain coefficients is −4.3 pC/N."]}, "run_times": {"this_property": ["Our DFT code, r²SCAN+rVV10 finite-difference Γ-point phonons with their ground state (14 atoms, 24 k-points): 30 min on 16 vCPUs (Intel Xeon).", "Our DFT code, r²SCAN DFPT permittivity and Born charges with their ground state (14 atoms, 24 k-points, 32-point k-mesh for the field's response in a reduced basis, 6×6×6 k-mesh for the sum of the electric susceptibility): 86 s on 16 vCPUs (AMD EPYC).", "Our DFT code, r²SCAN+rVV10 single point with Berry-phase polarisation, 5 runs (14 atoms, 48 k-points): 31 to 32 s each on 4 vCPUs (Intel Xeon), summing to 2.6 min.", "Our DFT code, r²SCAN+rVV10 single point with Berry-phase polarisation, 4 runs (14 atoms, 48 k-points): 11 to 26 s each on 16 vCPUs (Intel Xeon), summing to 67 s.", "Together these used 8.8 vCPU-hours."]}}